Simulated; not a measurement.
{"formula": "Y2RhAgC", "space_group": "P4/mmm", "property": "optical response and colour of a metal", "method": {"name": "r²SCAN", "program": "dft", "known_error": "In our tests on 21 metals, its reflectance near 633 nm missed the measured one by 4 percentage points in the median, but by 19 to 28 in copper, TiN and AuAl₂, and in an earlier test by 38 in VN."}, "notes": ["The spectrum is that of independent particles, without local fields or spin–orbit coupling. The free electrons' damping isn't calculated, but taken as 0.1 eV. The transitions between bands are smeared by 0.1 eV, and their lifetimes, which would smooth peaks and dips, are left out.", "A reflectance is a flat surface's at normal incidence, and the colour is that of its mirror reflection in daylight. They and ε are means over polarisations. The film is free-standing and has that mean ε, and the sunlight is AM1.5G. The sphere is far smaller than the wavelength, and a value for a range is a mean over photon energy. The dip is the lowest clear local minimum from 390 to 750 nm, and its place is only rough.", "r²SCAN puts the filled d bands of Ag too high, so any transitions from them begin too low, in a true metal by some tenths of an eV.", "The lowest plasmon is taken as the first energy at which ε₁ rises through zero with an ε₂ under 2, or under 5 if that zero is sharp. The strongest peak of energy loss can lie far higher."], "structure": {"cell": {"a": 5.003, "c": 3.86}, "sites": [["Y", "2e", 0, 0.5, 0.5], ["Rh", "1a", 0, 0, 0], ["Ag", "1c", 0.5, 0.5, 0], ["C", "1b", 0, 0, 0.5]], "relaxed_in": "r²SCAN", "starting_structure": "a calculated one from the Alexandria database"}, "values": {"unscreened_plasma_energy_of_free_electrons_eV": 3.94, "least_unscreened_plasma_energy_over_polarisations_eV": 3.77, "polarisation_of_plasmon_and_onset": "along c", "lowest_plasmon_eV": 7.69, "interband_onset_eV": null, "reflectance_percent": {"450 nm": 51, "550 nm": 44, "633 nm": 43, "650 nm": 44}, "permittivity_at_633_nm": {"ε1": 2.0, "ε2": 13}, "dip_in_reflectance": {"wavelength_nm": 600, "reflectance_percent": 43}, "interband_ε2": {"0.5 eV": 47, "0.75 eV": 23, "1 eV": 20, "1.25 eV": 17, "1.5 eV": 14, "2 eV": 12, "3 eV": 8.2, "5 eV": 6.0}, "colour_CIELAB": {"L*": 72, "a*": 1, "b*": -7, "C*": 7}, "sunlight_absorbed_by_an_opaque_piece_percent": 48, "daylight_through_a_10_nm_film_percent": 31, "width_of_hyperbolic_range_eV": 0.0, "absorption_of_a_small_sphere_in_water_um2_per_um3": {"400 to 700 nm": 18, "700 to 1350 nm": 8.1}, "mean_interband_ε2_from_800_to_2500_nm": 22}, "ground_state": {"method": "r²SCAN", "program": "dft", "energy_above_hull_meV_per_atom": 45, "magnetic_order": "none"}, "notes_on_the_results": {"notes": ["The free electrons' plasma energy is 3.94 eV (3.8 across c and 4.3 along c). The plasmon is given for light polarised along c, where the crystal conducts best. That polarisation's ε₁ first rises through zero at 1.87 eV, but with an ε₂ of 15 that is too damped to count as a plasmon. The lowest zero that is sharp, or has little loss, is the plasmon at 7.69 eV. By axis, the lowest plasmons are: none under 8 eV (a zero at 1.02 eV is too damped) across c and 7.69 eV (a zero at 1.87 eV is too damped) along c.", "For light polarised along c, the ε₂ of the transitions between bands is already over 1 at 0.3 eV, the lowest energy that is looked at, so no onset is given. A clear window, in which it stays under 1 just above the plasmon, is looked for only where the plasmon lies under 5 eV.", "At 633 nm, depending on the polarisation, it reflects 41% across c and 48% along c, a contrast of 7 points.", "Between 0.5 and 5 eV, a small sphere of it in water absorbs with its most prominent peak at 3.44 eV, where its cross-section for each volume is 63 μm² per μm³ and ε is −3.2 + 3.2i for the polarisation that absorbs most. The sphere's plasmon needs ε₁ near −3.5 and a small ε₂.", "From 2.28 eV to 3.82 eV, ε₁ is negative for one polarisation and positive for another, and that is the widest of several such stretches. But to count as hyperbolic it has to be larger in size than ε₂ in both, and no such range is 0.05 eV wide. Within that stretch it comes nearest at 2.49 eV, where ε is 3.8 + 10i across c and −8.8 + 24i along c."]}, "run_times": {"this_property": ["r²SCAN single point with independent-particle optics (5 atoms, 576 k-points, 288-point k-mesh for the optics, 77 bands, k·p interpolation between the k-points): 43 s on 4 vCPUs (AMD EPYC)."]}}